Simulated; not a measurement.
{"formula": "Sr2Au5Ga3", "space_group": "P-4m2", "property": "orbital make-up of the electronic states", "method": {"name": "r²SCAN, with Löwdin's projections of the states", "program": "our DFT code", "known_error": "In our tests on 61 crystals, our DFT code and VASP agreed within 0.05 eV on a centre and 1 point on a share nine times in ten, but another choice of orbitals often changes a share by 10 to 60% of itself, and typically moves a centre by 0.1 eV, or by 0.3 for an early metal's d and 0.7 for a metal's p."}, "notes": ["Our DFT code projects the states on free atoms' orbitals, made orthogonal by Löwdin's method, and our own script averages over energy, so counts and shares are approximate.", "A shell's centre is the mean energy of the middle 80% of its filled states, over all its element's atoms, and its marks are the means around their 10% and 90% points. Its count includes its share of the bonds, so a formally empty shell has one too.", "Energies are from the Fermi level, and states are counted down to −12 eV, or −17 for Ga 4s and Ga 4p. A shell may have gaps between its marks, so its centre is a mean and needn't be a level. Weight in a distant band can pull a mark far out, and the centre too.", "Densities of states are of both spins, and are converged to about 5%, except beside narrow peaks and in dips. Those at the Fermi level are averaged over about 0.1 eV, so beside a steep edge they take in its tail.", "The rest of the states lies in shells that aren't named, such as most elements' outer s, or in no orbital, as between the atoms. Most metals' empty p shells aren't projected on, so their neighbours' counts and shares take in part of that weight.", "The empty d shell of Sr is projected on for the shares, and not for the counts.", "The d shell of Sr is wide enough to take in part of the neighbours' states, so its weight at the Fermi level can be too high.", "These states are calculated without spin–orbit coupling, which would split Au 5d."], "values": {"filled_shells": {"Au 5d": {"electrons_per_atom": 9.7, "centre_eV": -4.62, "lower_mark_eV": -5.9, "upper_mark_eV": -3.0}, "Ga 4s": {"electrons_per_atom": 1.2, "centre_eV": -6.64, "lower_mark_eV": -9.5, "upper_mark_eV": -2.0}, "Ga 4p": {"electrons_per_atom": 2.5, "centre_eV": -3.19, "lower_mark_eV": -7.4, "upper_mark_eV": -0.6}}, "states_at_the_fermi_level_per_eV_per_atom": 0.26, "mean_states_per_eV_per_atom_in_ranges_from_the_fermi_level": {"−1.5 to 0 eV": 0.35, "−0.3 to 0 eV": 0.29, "0 to 0.3 eV": 0.28, "0 to 1.5 eV": 0.37}, "shares_at_the_fermi_level_percent": {"Ga 4p": 35, "Sr 4d": 18, "Au 5d": 13, "Ga 4s": 7, "the rest": 27}, "states_at_the_fermi_level_per_eV_per_atom_of_its_element": {"Sr 4d": 0.24, "Au 5d": 0.066, "Ga 4s": 0.058, "Ga 4p": 0.31}}, "structure": {"cell": {"a": 4.361, "c": 11.432}, "sites": [["Sr", "2g", 0, 0.5, 0.2455], ["Au", "1a", 0, 0, 0], ["Au", "1b", 0.5, 0.5, 0], ["Au", "1c", 0.5, 0.5, 0.5], ["Au", "2g", 0, 0.5, 0.8443], ["Ga", "1d", 0, 0, 0.5], ["Ga", "2g", 0, 0.5, 0.6261]], "relaxed_in": "r²SCAN", "starting_structure": "a calculated one from the Alexandria database"}, "ground_state": {"method": "r²SCAN", "program": "our DFT code", "energy_above_hull_meV_per_atom": 61, "magnetic_order": "none"}, "notes_on_the_results": {"notes": ["Within 1.5 eV of the Fermi level the density of states, per eV and atom and averaged over about 0.1 eV, is highest (0.44) at +1.10 eV. Within 1.5 eV of the Fermi level it is lowest (0.26) at the Fermi level.", "The remaining notes are on the crystal's structure and ground state.", "Another structure of this formula, one from Alexandria in space group Ibam, lies 54 meV per atom below the crystal."]}, "run_times": {"this_property": ["Our DFT code, r²SCAN single point with density of states, 2 runs (10 atoms, 192 k-points, 1,350-point k-mesh for the density of states): 39 to 86 s each on 16 vCPUs (Intel Xeon).", "Of these, the runs added for the analysis of the shells (methods run: r²SCAN) used 23 vCPU-minutes.", "Of these, the runs added for the analysis of the Fermi level (methods run: r²SCAN) used 10 vCPU-minutes.", "A calculation may also rest on runs that weren't added for it."]}}